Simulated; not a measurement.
{"film": "amorphous As₂Se₃", "guest": "Mg", "charge": "0", "method": "Plane-wave PAW DFT in our DFT code, at Γ, in fixed periodic cells with one added atom of the guest. Many starts were proposed by a learned potential, and r²SCAN found every structure here, with a cutoff of 330 eV, coarse grids and a held total spin. Energies are single points at those structures, with a free spin and the program's search for lower electronic states, in r²SCAN, r²SCAN+rVV10 and PBEsol at 570 eV, and in HSE06 and DD-PBE0 at 510 eV. (The cutoffs are smooth, and the program's warnings quote their upper ends, 10% higher.) Another method may prefer another site, spin or path than r²SCAN's. DD-PBE0 is PBE0 with 1/ε∞ of exact exchange, here 0.13. A full shell with a wide gap was tested for a magnetic state only in r²SCAN. There is no spin–orbit coupling, and no thermal or zero-point term. A cell's highest filled and lowest empty Kohn–Sham levels are given where they lie at the guest, shifted for its images, which can put them outside the gap.", "cells": "The film is modelled by 6 periodic cells, with no surface, which were chosen from 10 for a low energy and a wide gap. First a learned NEP potential quenched them from the melt at a median rate of about 0.5 K/ps under 0.3 GPa, and the learned PET-MAD-S 1.6 annealed those. r²SCAN, in an earlier build of our DFT code, then aged each by keeping whichever of over 100 local disturbances lowered it, and r²SCAN+rVV10 relaxed it to zero stress. This record uses 2 of them.", "check_against_measurements": "This film and charge haven't been checked. In the method's main check, which it missed, singly charged ions' barriers in SiO₂ and As₂Se₃ were about a quarter too low. Six looser comparisons were from 56% too low to 31% too high, and four disputed or doubtful measurements were missed by factors of 2 to 9.", "known_errors": "Cells' barriers scatter by a median 21% of their mean. A missed chain leaves a barrier too high, and a missed site too low. Searched twice as hard from another seed, 11 barriers under 2.8 eV moved by a mean of 7% (37% at worst). Higher ones are usually too high: 11 moved by a mean of 12% (39% at worst), mostly downwards. The RPA, at r²SCAN's structures, differed from 113 full shells' barriers by a mean of 4%, and VASP's r²SCAN from 14 barriers by 1%. In cells four times as large, 9 barriers at charge +1 moved by a mean of 1.4%, and 3 other saddles weren't found again. Real films have rarer and deeper traps, and other defects, than a few small cells do.", "film_alone": {"atoms_in_a_cell": {"As": 42, "Se": 63}, "density_g_per_cm3": 4.47, "r²SCAN_permittivity_at_Γ_as_a_median_of_three_cells": {"static": 10.57, "optical": 7.47}, "gap_at_Γ_eV": {"r²SCAN": 1.52, "r²SCAN+rVV10": 1.5, "PBEsol": 1.23, "HSE06": 2.0, "DD-PBE0": 2.0}, "flaws_summed_over_these_cells": {"As with 4 bonds": 1, "Se with 3 bonds": 2, "Se with 1 bonds": 1}}, "definitions": "A cell's barrier is the highest top on the lowest chain of hops found that takes the guest from its lowest site to a site at least 10 Å away, and counts from the lowest site. The search, in r²SCAN, pulled the guest from the low sites in many directions, ran elastic bands between some of them, converged the saddles that mattered, and relaxed to both sides of each. The other methods were run only at the first site and r²SCAN's one or two highest tops, so they can miss their own highest. It's that atom's own barrier, with no field and no other defect. The charge is the whole cell's, and the barrier has no correction for its images. The film's strain energy is that of its atoms as they stand, with the guest taken away, over the untouched film. Its lasting change compares the last site with the first, each emptied and relaxed. Two of the film's atoms count as bonded up to 0.33 Å over their covalent radii's sum, unless both are Si, Ge, B or P and they share two or more N, O or C neighbours. A bond is listed as broken or made only if their distance also changes by over 0.5 Å, and a metal's contacts with metals, Si or Ge aren't listed.", "this_charge's_mean_energy_over_the_stablest_at_mid-gap_eV": {"r²SCAN": 0.0, "HSE06": 0.0}, "mean_barrier_eV": {"r²SCAN": 1.19, "r²SCAN+rVV10": 1.17, "PBEsol": 1.29, "HSE06": 1.27, "DD-PBE0": 1.24}, "methods_spread_percent_of_r²SCAN's": 10, "methods_agree_on_the_cells'_order": true, "rates": {"about": "log₁₀ of the rate a second of such a move, from each method's mean barrier, with an assumed prefactor of 10¹³ a second, no field, and the film and the charge unchanged. An error of 0.2 eV is 1.5 powers of ten at 400 °C.", "100 °C": {"r²SCAN": -3.1, "r²SCAN+rVV10": -2.8, "PBEsol": -4.4, "HSE06": -4.2, "DD-PBE0": -3.7, "r²SCAN's_slowest_and_fastest_cells": [-4.5, -1.5]}, "400 °C": {"r²SCAN": 4.1, "r²SCAN+rVV10": 4.2, "PBEsol": 3.3, "HSE06": 3.5, "DD-PBE0": 3.7, "r²SCAN's_slowest_and_fastest_cells": [3.3, 4.9]}}, "by_cell": {"cell 1": {"search": "136 pulls and 5 bands met 101 sites and 17 converged saddles, in 6,742 force calls, of which the last 4,118 gained little or nothing.", "barrier_eV": {"r²SCAN": 1.3, "r²SCAN+rVV10": 1.29, "PBEsol": 1.38, "HSE06": 1.47, "DD-PBE0": 1.39}, "r²SCAN": {"lowest_site": {"film's_bonds_changed": {"broken": {"As–Se": 1, "Se–Se": 1}, "made": {"As–Se": 2}}, "neighbours_Å": "Se 2.63, Se 2.63, Se 2.64, Se 2.66, Se 2.83", "guest's_Bader_charge_e": 1.65, "cell's_moment_μB": 0, "film's_strain_energy_eV": 1.76, "atoms_within_3.6_Å_of_the_guest_xyz": "Se -0.09 -2.44 -0.98; Se 2.61 0.15 -0.21; Se -0.60 -0.30 2.55; Se -1.31 2.32 0.11; Se 0.57 0.60 -2.71; Se -3.13 -0.50 -0.91"}, "highest_top": {"distance_from_the_lowest_site_Å": 7.2, "film's_bonds_changed_since_then": {"broken": {"As–Se": 3}, "made": {"As–Se": 2}}, "neighbours_Å": "Se 2.52, Se 2.56, Se 2.84, As 2.88, Se 3.09", "guest's_Bader_charge_e": 1.64, "cell's_moment_μB": 0, "film's_strain_energy_eV": 2.55, "atoms_within_3.6_Å_of_the_guest_xyz": "Se -0.08 -1.82 -1.74; Se 0.20 -0.30 2.54; Se -1.38 2.47 -0.21; As 1.05 2.68 0.14; Se 1.28 1.84 -2.13; Se -3.12 -0.89 0.27; Se 3.32 -0.07 -0.80; As 0.22 -2.64 2.32; As -1.11 2.09 -2.62"}, "hops": [{"top_eV": 0.7, "neighbours_at_the_top_Å": "Se 2.49, Se 2.64, Se 2.65, Se 2.67", "next_site_eV": 0.33, "neighbours_there_Å": "Se 2.62, Se 2.68, Se 2.70, Se 2.71, Se 2.74", "guest_moves_Å": 3.2, "film's_largest_move_Å": 1.8, "lesser_sites_passed": 4}, {"top_eV": 1.22, "neighbours_at_the_top_Å": "Se 2.50, Se 2.61, As 2.68", "next_site_eV": 0.89, "neighbours_there_Å": "Se 2.60, Se 2.67, Se 2.69, As 2.84, As 2.90, Se 2.92, As 3.09", "guest_moves_Å": 4.0, "film's_largest_move_Å": 1.4, "lesser_sites_passed": 2}, {"top_eV": 1.3, "neighbours_at_the_top_Å": "Se 2.52, Se 2.56, Se 2.84, As 2.88, Se 3.09", "next_site_eV": 0.88, "neighbours_there_Å": "Se 2.56, Se 2.62, Se 2.64, Se 2.73, Se 2.81", "guest_moves_Å": 3.9, "film's_largest_move_Å": 0.8, "lesser_sites_passed": 3}, {"top_eV": 1.23, "neighbours_at_the_top_Å": "Se 2.60, Se 2.61, Se 2.66, Se 2.77, Se 2.80", "next_site_eV": 0.15, "neighbours_there_Å": "Se 2.57, Se 2.62, Se 2.72, Se 2.72, Se 2.81", "guest_moves_Å": 0.6, "film's_largest_move_Å": 1.0}, {"top_eV": 0.94, "neighbours_at_the_top_Å": "Se 2.48, Se 2.48, Se 2.67", "next_site_eV": 0.56, "neighbours_there_Å": "Se 2.60, Se 2.69, Se 2.72, Se 2.73, Se 2.95, Se 2.98", "guest_moves_Å": 3.7, "film's_largest_move_Å": 1.1}], "film's_bonds_changed_at_the_end": {"broken": {"As–Se": 2, "Se–Se": 1}, "made": {"As–Se": 1, "Se–Se": 1}}, "lasting_change_in_the_film_eV": 0.0}}, "cell 2": {"search": "11 paths that a learned potential proposed, 167 pulls and 10 bands met 167 sites and 49 converged saddles, in 13,032 force calls, of which the last 4,198 gained little or nothing.", "barrier_eV": {"r²SCAN": 1.08, "r²SCAN+rVV10": 1.06, "PBEsol": 1.21, "HSE06": 1.07, "DD-PBE0": 1.09}, "r²SCAN": {"lowest_site": {"film's_bonds_changed": {"broken": {"As–Se": 8, "Se–Se": 1}, "made": {"As–Se": 8}}, "neighbours_Å": "Se 2.66, Se 2.67, Se 2.73, Se 2.75, Se 2.80, Se 2.83", "guest's_Bader_charge_e": 1.67, "cell's_moment_μB": 0, "film's_strain_energy_eV": 1.86, "atoms_within_3.6_Å_of_the_guest_xyz": "Se 1.21 -2.37 -0.01; Se 2.24 1.41 0.34; Se -0.87 -0.11 -2.59; Se -1.19 2.48 -0.21; Se -2.63 -0.95 -0.04; Se 0.18 -0.01 2.82; As -2.73 1.03 -1.50; As 0.96 -2.35 2.49"}, "highest_top": {"distance_from_the_lowest_site_Å": 7.2, "film's_bonds_changed_since_then": {"broken": {"As–Se": 4}, "made": {"As–Se": 5}}, "neighbours_Å": "Se 2.48, Se 2.55, Se 2.65", "guest's_Bader_charge_e": 1.63, "cell's_moment_μB": 0, "film's_strain_energy_eV": 2.08, "atoms_within_3.6_Å_of_the_guest_xyz": "Se 1.90 -1.58 -0.27; Se -2.34 -0.24 -0.98; Se 0.60 2.49 0.67; Se -1.49 -1.39 2.86; Se -0.02 -1.23 -3.34"}, "hops": [{"top_eV": 0.75, "neighbours_at_the_top_Å": "Se 2.56, Se 2.57, Se 2.83, Se 2.88, Se 2.96, Se 3.01, As 3.17", "next_site_eV": 0.07, "neighbours_there_Å": "Se 2.65, Se 2.66, Se 2.73, Se 2.74, Se 2.79, Se 2.84", "guest_moves_Å": 0.1, "film's_largest_move_Å": 1.4, "lesser_sites_passed": 1}, {"top_eV": 0.99, "neighbours_at_the_top_Å": "Se 2.57, Se 2.65, Se 2.69, Se 2.74, As 3.12", "next_site_eV": 0.73, "neighbours_there_Å": "Se 2.60, Se 2.63, Se 2.69, Se 2.71, Se 2.85, As 3.16", "guest_moves_Å": 1.7, "film's_largest_move_Å": 1.3, "lesser_sites_passed": 1}, {"top_eV": 1.04, "neighbours_at_the_top_Å": "Se 2.54, Se 2.54, Se 2.56, Se 2.89", "next_site_eV": 0.55, "neighbours_there_Å": "Se 2.58, Se 2.59, Se 2.76, Se 2.81, Se 2.86", "guest_moves_Å": 3.5, "film's_largest_move_Å": 1.4, "lesser_sites_passed": 2}, {"top_eV": 0.84, "neighbours_at_the_top_Å": "Se 2.57, Se 2.62, Se 2.63, Se 2.73, As 3.05", "next_site_eV": 0.59, "neighbours_there_Å": "Se 2.69, Se 2.70, Se 2.75, Se 2.78, Se 2.80, Se 2.85, As 3.18", "guest_moves_Å": 2.3, "film's_largest_move_Å": 1.5, "lesser_sites_passed": 2}, {"top_eV": 1.08, "neighbours_at_the_top_Å": "Se 2.48, Se 2.55, Se 2.65", "next_site_eV": 0.24, "neighbours_there_Å": "Se 2.52, Se 2.66, Se 2.67, Se 2.73, Se 3.04, As 3.19", "guest_moves_Å": 4.8, "film's_largest_move_Å": 1.2, "lesser_sites_passed": 4}, {"top_eV": 0.54, "top_is": "the highest point of a pull or a band, as no saddle converged", "neighbours_at_the_top_Å": "Se 2.59, Se 2.61, Se 2.64, Se 2.70", "next_site_eV": 0.39, "neighbours_there_Å": "Se 2.60, Se 2.78, Se 2.79, Se 2.79, Se 2.81, Se 2.94", "guest_moves_Å": 1.0, "film's_largest_move_Å": 1.6}], "film's_bonds_changed_at_the_end": {"broken": {"As–Se": 5}, "made": {"As–Se": 5}}, "lasting_change_in_the_film_eV": -0.75}}}, "doubts": ["Some of these results are doubtful; see the notes after them."], "notes_on_the_results": {"doubts": ["At the lowest site in cell 1, the guest binds to or undoes a flaw of the cell's own (As with 4 bonds, Se with 3 bonds), which may hold some of the charge, and may be rarer in a real film.", "At the lowest site in cell 2, the guest binds to or undoes a flaw of the cell's own (Se with 3 bonds), which may hold some of the charge, and may be rarer in a real film."]}, "run_times": ["further relaxations at one charge, in r²SCAN at the searches' cutoff, in our DFT code, 2 runs (106 atoms): 115 to 122 s each on one H100.", "a stretch of the search for hops, in r²SCAN at the searches' cutoff, in our DFT code, 3 runs (106 atoms): 396 to 712 s each on one H100.", "bands that could complete a lower chain, in r²SCAN at the searches' cutoff, in our DFT code (106 atoms): 31 s on one H100.", "single points in r²SCAN, with the search for lower states, in our DFT code, 7 runs (105 to 106 atoms): 1,203 to 4,412 s each on 8 vCPUs (AMD EPYC 9755).", "single points in r²SCAN, then r²SCAN+rVV10, then PBEsol, with the search for lower states, in our DFT code, 6 runs (106 atoms): 521 to 1,404 s each on 8 vCPUs (AMD EPYC 9755).", "single points in HSE06, then DD-PBE0, with the search for lower states, in our DFT code, 6 runs (106 atoms): 50 to 52 s each on one H100.", "relaxations of the film with the guest taken out, in r²SCAN at the searches' cutoff, in our DFT code, 2 runs (105 atoms): 652 to 1,072 s each on 4 vCPUs (AMD EPYC 9755).", "searches for saddles and their ends with a learned potential, and not DFT, 2 runs (106 atoms): 616 to 654 s each on one shared H100.", "saddles from proposed paths, in r²SCAN at the searches' cutoff, in our DFT code (106 atoms): 410 s on one H100."]}